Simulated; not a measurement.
{"formula": "Ca2NiCoN2", "space_group": "Pmmm", "property": "magnetic ordering temperature, exchange couplings and magnons", "method": {"name": "r²SCAN linear response, with a classical Monte Carlo", "program": "The DFT code and UppASD 6.0.2", "known_error": "On insulators it came within a fifth of the measured ordering temperature for 10 of 16 in our first test, but within a quarter for only 3 of 11 in a second, where it gave 0.5 to 5 times the measured one."}, "notes": ["These values belong to the calculated collinear order, which may well not be the real one, and another order would have others.", "The spins are turned slightly, with all the electrons free to relax, and the energy is mapped on E = −Σ J e·e over pairs of unit vectors, so a positive J favours parallel spins.", "The response is on a k-mesh of 90 points, with 252 empty bands and a smearing of 0.05 eV.", "The model leaves out anisotropy, which can hold a collinear order against a small gain.", "The Curie–Weiss temperature is much rougher than an ordering temperature, and can have the wrong sign where couplings compete.", "A coupling's neighbours are the number of such pairs that an atom of its first site has, on average.", "For Cr, Mn, Fe and Ni, r²SCAN's couplings are about 1.1 to 1.7 times too strong (judging by Alaei et al., arXiv:2504.15764). Classical spins order too low, which partly hides that in the temperature.", "An element's sites are numbered as they come in the structure.", "The remaining notes are on the crystal's structure and ground state.", "r²SCAN can choose the wrong magnetic order, or give one to a crystal that really has none."], "caution": "Some of these results are doubtful; see the notes after them.", "structure": {"cell": {"a": 3.55, "b": 3.547, "c": 7.036}, "sites": [["Ca", "2q", 0, 0, 0.2486], ["Ni", "1f", 0.5, 0.5, 0], ["Co", "1h", 0.5, 0.5, 0.5], ["N", "1b", 0.5, 0, 0], ["N", "1g", 0, 0.5, 0.5]], "relaxed_in": "r²SCAN", "starting_structure": "a calculated one from the Open Quantum Materials Database"}, "values": {"neel_temperature_K": null, "mean_field_temperature_K": null, "curie_weiss_temperature_K": -690, "model_keeps_the_order": false, "magnon_bandwidth_meV": null, "mean_spins_with_what_they_induce_μB": {"Ni": 0.61, "Co": 1.38}, "chief_couplings": [{"pair": "Ni–Co", "distance_Å": 3.52, "neighbours": 2, "spins": "opposed", "J_meV": -0.9}, {"pair": "Ni–Co", "distance_Å": 5.0, "neighbours": 6, "spins": "parallel", "J_meV": 1.3}, {"pair": "Ni–Co", "distance_Å": 5.0, "neighbours": 2, "spins": "opposed", "J_meV": 0.3}, {"pair": "Ni–Ni", "distance_Å": 3.55, "neighbours": 1, "spins": "parallel", "J_meV": 45.0}, {"pair": "Ni–Ni", "distance_Å": 3.55, "neighbours": 3, "spins": "opposed", "J_meV": 3.1}, {"pair": "Ni–Ni", "distance_Å": 7.1, "neighbours": 2, "spins": "opposed", "J_meV": -16.0}, {"pair": "Ni–Ni", "distance_Å": 7.1, "neighbours": 2, "spins": "parallel", "J_meV": -0.1}, {"pair": "Co–Co", "distance_Å": 3.55, "neighbours": 2, "spins": "opposed", "J_meV": -140.4}, {"pair": "Co–Co", "distance_Å": 3.55, "neighbours": 2, "spins": "half opposed", "J_meV": 1.8}, {"pair": "Co–Co", "distance_Å": 5.02, "neighbours": 4, "spins": "half opposed", "J_meV": 6.1}, {"pair": "Co–Co", "distance_Å": 7.1, "neighbours": 2, "spins": "parallel", "J_meV": 10.5}, {"pair": "Co–Co", "distance_Å": 7.1, "neighbours": 2, "spins": "opposed", "J_meV": 0.4}]}, "ground_state": {"method": "r²SCAN", "program": "dft", "energy_above_hull_meV_per_atom": 0, "magnetic_order": "antiferromagnetic"}, "notes_on_the_results": {"notes": ["In this calculation it is an insulator. That is judged on a k-mesh, between whose points so narrow a gap may close. The moment on N1 (0.22 μB) counts as induced, and not as a spin.", "All of one atom's couplings add up to: Ni +85.9, Co +314 meV. In such a sum each counts as positive where it favours this order. The model fades them out between 7 and 14 Å, and each sum is of the faded ones, though the chief couplings are given whole. Pairs that the crystal's symmetry relates have different couplings in this order, which no Heisenberg model on a rigid lattice would give. One cause may be that the order strains the cell, so that the pairs' lengths differ from those listed by up to 0.02 Å. The couplings are therefore averaged, and then add up to: Ni +42.9, Co +313 meV. In the model, parallel spins lie 135 meV per spin above this order, with the structure held.", "Cooled in UppASD, the model ends in a spiral or canted state, 4.3 meV per spin below this order. That gain is 4.6% of the cooled state's energy. In that state the Co–Co pairs at 5.02 Å that are opposed in this order have a mean cosine of +1.00, and the Ni–Ni pairs at 7.10 Å that are opposed in this order have a mean cosine of −0.50. That is for the averaged couplings. With those that were calculated, a small turn lowers this order's energy.", "In a classical Monte Carlo (UppASD) the cooled state orders at 322 K, against 1250 K in mean field. Since that state isn't the collinear order that was calculated, neither of its temperatures is given as a value. Couplings from small turns may not hold so far from the calculated order, so they suggest only that turning some spins would lower it. In one direction its order has next to no stiffness, since its layers or chains are hardly coupled or since couplings cancel, and a lone layer or chain of such spins never quite orders. So the Monte Carlo's figure is only an estimate: the temperature at which the order spreads across the finite sample that was simulated, or across one of its layers. Whether and where the real crystal orders would depend on its anisotropy and on quantum fluctuations, which are left out.", "With the same couplings, quantum spins that all had one S would have mean-field and Curie–Weiss temperatures (S + 1)/S times as large as these classical ones. But the model's moments differ in size, and if the real spins do too, no such factor holds.", "The remaining notes are on the crystal's structure and ground state.", "In its magnetic order, a distortion shifts atoms by up to 0.01 Å, which is averaged out in the structure that is given.", "Calculated moments can open a gap as narrow as this crystal's in one that is really a metal, as r²SCAN's do in TaSe₂, though a real gap may also be wider."]}, "run_times": {"this_property": ["r²SCAN single point (24 atoms, 48 k-points, spin-polarised, light settings): 27 s on 4 vCPUs (AMD EPYC).", "r²SCAN single point with exchange couplings (24 atoms, 90 k-points, spin-polarised): 16 min on 16 vCPUs (AMD EPYC).", "UppASD, classical Heisenberg Monte Carlo temperature scan with the model's ground state (8 spins and 1,000 couplings per cell, supercells of some thousands of spins): 67 s on 16 vCPUs (AMD EPYC).", "Together these used 4.5 vCPU-hours."]}}